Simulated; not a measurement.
{"series": "The step along [01-1] (that of faces tilted towards (111)) between (211) terraces, on the (855) faces of bcc crystals", "what_changes": "the crystal", "about": "These values are gathered from the members' own records, and the series may have further members that aren't given here. A pair of members is compared in the methods that have both. The methods disagree on it if two put it in opposite orders, each by more than any stated margin, and it's otherwise too close to tell if one is within that margin. Signs are counted likewise. A percentage is null where the mean size is within the margin. Agreement between methods doesn't show that they're right.", "quantities": [{"quantity": "the step's energy, in meV/Å", "methods_and_checks": ["Single points in VASP on PBEsol's structures, each stretched to the method's own bulk lattice, at 0 K and with no reconstruction. The slabs are about 18 Å thick, with 0.3 eV of smearing. The method missed our check against 13 measured step energies: r²SCAN+rVV10 was within 20% on Cu, Ag, Pt and Pb, but far off on TiN(111) and Nb(110). Its dipoles were 28% and 76% under two measured ones."], "members": [{"member": "Mo", "note": "The thinner slab moves PBEsol's dipole of 0.107 debye by 0.043, so the dipoles are only rough.", "r²SCAN+rVV10": 81.9, "PBEsol": 78.5, "RPBE": 69.7, "LDA": 80.4}, {"member": "W", "note": "A numerical check moves PBEsol's 444 meV by 90 meV, so the values may be off by about as much. In r²SCAN+rVV10, spin lowers the thinner slab by 16 meV for each period of step, so that method's values, which are without spin, aren't of its lowest state. The other methods weren't tried with spin.", "r²SCAN+rVV10": 106.7, "PBEsol": 99.6, "RPBE": 89.6, "LDA": 100.8}], "agreement": {"margin": 3.0, "all methods": {"on_each_member's_sign": {"agree": 2, "disagree": 0}, "on_each_pair's_order": {"agree": 1, "disagree": 0}}, "PBEsol against r²SCAN+rVV10": {"on_each_member's_sign": {"agree": 2, "disagree": 0}, "on_each_pair's_order": {"agree": 1, "disagree": 0}, "mean_difference": -5.25, "mean_absolute_difference_as_percent_of_the_mean_size": 5.6, "mean_absolute_difference_in_changes_between_members_as_percent_of_their_mean_size": 14.9}, "RPBE against r²SCAN+rVV10": {"on_each_member's_sign": {"agree": 2, "disagree": 0}, "on_each_pair's_order": {"agree": 1, "disagree": 0}, "mean_difference": -14.7, "mean_absolute_difference_as_percent_of_the_mean_size": 15.5, "mean_absolute_difference_in_changes_between_members_as_percent_of_their_mean_size": 19.8}, "LDA against r²SCAN+rVV10": {"on_each_member's_sign": {"agree": 2, "disagree": 0}, "on_each_pair's_order": {"agree": 1, "disagree": 0}, "mean_difference": -3.7, "mean_absolute_difference_as_percent_of_the_mean_size": 3.9, "mean_absolute_difference_in_changes_between_members_as_percent_of_their_mean_size": 17.7}}}, {"quantity": "the step's dipole, in debye for each period", "methods_and_checks": ["Single points in VASP on PBEsol's structures, each stretched to the method's own bulk lattice, at 0 K and with no reconstruction. The slabs are about 18 Å thick, with 0.3 eV of smearing. The method missed our check against 13 measured step energies: r²SCAN+rVV10 was within 20% on Cu, Ag, Pt and Pb, but far off on TiN(111) and Nb(110). Its dipoles were 28% and 76% under two measured ones."], "members": [{"member": "Mo", "note": "The thinner slab moves PBEsol's dipole of 0.107 debye by 0.043, so the dipoles are only rough.", "r²SCAN+rVV10": 0.113, "PBEsol": 0.107, "RPBE": 0.102, "LDA": 0.103}, {"member": "W", "note": "A numerical check moves PBEsol's 444 meV by 90 meV, so the values may be off by about as much. In r²SCAN+rVV10, spin lowers the thinner slab by 16 meV for each period of step, so that method's values, which are without spin, aren't of its lowest state. The other methods weren't tried with spin.", "r²SCAN+rVV10": 0.169, "PBEsol": 0.164, "RPBE": 0.158, "LDA": 0.159}], "agreement": {"margin": 0.02, "all methods": {"on_each_member's_sign": {"agree": 2, "disagree": 0}, "on_each_pair's_order": {"agree": 1, "disagree": 0}}, "PBEsol against r²SCAN+rVV10": {"on_each_member's_sign": {"agree": 2, "disagree": 0}, "on_each_pair's_order": {"agree": 1, "disagree": 0}, "mean_difference": -0.0055, "mean_absolute_difference_as_percent_of_the_mean_size": 3.9, "mean_absolute_difference_in_changes_between_members_as_percent_of_their_mean_size": 1.8}, "RPBE against r²SCAN+rVV10": {"on_each_member's_sign": {"agree": 2, "disagree": 0}, "on_each_pair's_order": {"agree": 1, "disagree": 0}, "mean_difference": -0.011, "mean_absolute_difference_as_percent_of_the_mean_size": 7.8, "mean_absolute_difference_in_changes_between_members_as_percent_of_their_mean_size": 0.0}, "LDA against r²SCAN+rVV10": {"on_each_member's_sign": {"agree": 2, "disagree": 0}, "on_each_pair's_order": {"agree": 1, "disagree": 0}, "mean_difference": -0.01, "mean_absolute_difference_as_percent_of_the_mean_size": 7.1, "mean_absolute_difference_in_changes_between_members_as_percent_of_their_mean_size": 0.0}}}]}